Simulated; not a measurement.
{"property": "adsorption energy beyond DFT", "adsorbate": "AlCl3", "adsorbate_name": "aluminium trichloride", "adsorbate_formula": "AlCl3", "surface": "bare bixbyite In₂O₃(111)", "series": ["Adsorption of the methylaluminium chlorides on bare bixbyite In₂O₃(111), changing the number of Cl", "Adsorption of compounds of Al on bare bixbyite In₂O₃(111), changing the ligands", "Adsorption of the compounds MCl3 on bare bixbyite In₂O₃(111), changing the central atom M", "Adsorption of AlCl3 on bare oxides, changing the oxide", "Adsorption of AlCl3 on bixbyite In₂O₃(111), changing how the surface is ended"], "definition": "The energy of the slab with one adsorbate, less those of the relaxed clean slab and the free adsorbate, so that a negative one means binding. It has no zero-point, thermal or spin–orbit term.", "slab": "The slab was cut from the bulk crystal, with 3 trilayers, of which the lowest is held. Its back is bare and relaxed. Its cell has 72 O and 48 In, and one adsorbate on one side, which is 0.56 per nm².", "structures": "A value beyond DFT is from single points in our DFT code on r²SCAN+rVV10's lattice and structures, and not at its own minimum. The structure with the adsorbate is the lowest found in which it stays whole, from poses that learned potentials proposed. Its Al is bonded to 1 O of the surface; 1 of its Cl is bonded to 1 In of the surface.", "methods": {"RPA": "Exact exchange and the RPA's correlation on PBEsol's orbitals, with PAW, cutoffs of 570 eV for the orbitals and 200 eV for the response, and our DFT code's own corrections for that cutoff and for the mesh. It takes the whole slab, without spin, in a cell 22 Å high, with the Γ point, and the free adsorbate in a box. rSE adds renormalised single excitations.", "the functionals": "Plane-wave PAW DFT in our DFT code, with a dipole correction and Gaussian smearing of 0.01 eV, extrapolated to none. r²SCAN+rVV10 relaxed the slabs at a cutoff of 570 eV with the Γ point. rev-vdW-DF2, RPBE-D3, HSE06-D3 and ωB97M-V are self-consistent single points on those structures, at 510 eV (570 for ωB97M-V). D3 is the dftd3 library's, with zero damping for RPBE and Becke–Johnson damping for HSE06. VASP 6.6.1 repeated the main single points at 600 eV, from two starts of the spins and with a free moment. The free adsorbate is in a box, at Γ. Our DFT code's cutoffs are the middle of a smooth edge, and its single points have its search for lower electronic states. The slab's runs have no spin, and that with the adsorbate was tested for a magnetic state."}, "known_errors": {"beyond DFT": "This sort of face and adsorbate is unchecked against measurements. Against 25 measured energies of small molecules on bare MgO, TiO₂ and ZnO, RPA+rSE erred by 0.15 eV (24%) on average, nearly all by binding too strongly, which met our marks; RPA erred by 0.09 eV (15%) on average, which met our marks; r²SCAN+rVV10 erred by 0.12 eV (20%) in the same cases. In 76 adsorptions on covalent faces, mostly weak ones (with a median of 0.4 eV), correcting a cluster to CCSD(T) moved RPA+rSE by 0.03 eV (6%) on average, and the RPA alone lay 0.09 eV (17%) from the result. In tests of convergence alone, a finer mesh or a higher response cutoff moved the RPA by 0.01 eV (1%) on average.", "the functionals": "Against 25 measured energies of small molecules on bare MgO, TiO₂ and ZnO, r²SCAN+rVV10 passed our check. It missed them by 0.12 eV on average (20% of their mean), always binding too strongly, and changes between like cases by 0.08 eV (23%). The other methods' errors in the energies were 9% in rev-vdW-DF2, 17% in RPBE-D3, 24% in HSE06-D3 and 19% in ωB97M-V. None of those adsorbates had Al or Cl, so this case counts as unchecked. In 76 adsorptions of molecules on silicon and, less often, its oxide and nitride, mostly weak ones, the mean differences from our values corrected to CCSD(T) were 8% (0.05 eV) for r²SCAN+rVV10, 10% for rev-vdW-DF2, 12% for ωB97M-V, 15% for RPBE-D3 and 17% for HSE06-D3. In 70 random cases, two searches that were at least as thorough as this one differed by over 0.05 eV in five (by up to 1.2 eV, or about 50%), and in a sixth only one of them found a minimum with the molecule whole. So a lower structure is missed in a few per cent or more. In 25 cases, 1.3 to 2 times the area moved the energy by 0.02 eV on average (1%), and 0.19 at most. In 27 cases on nine crystalline faces, a slab half as thick again moved it by 0.01 eV on average (1%) and 0.08 at most, but on rutile TiO₂(110) the thickness moved it by up to 0.3 eV (12%)."}, "notes": ["The energies count from a single molecule, but its vapour can be largely dimers or larger clusters, from which it would bind less strongly."], "adsorption_energy_eV": {"RPA+rSE": -3.08, "RPA": -3.04, "r²SCAN+rVV10": -3.35, "rev-vdW-DF2": -2.88, "RPBE-D3": -2.74, "HSE06-D3": -3.51, "ωB97M-V": -3.45}, "agreement": "All the methods agree on the sign.", "parts_of_RPA+rSE_eV": {"without_correlation": -2.79, "RPA_correlation": -0.25, "single_excitations": -0.04}, "structure": {"about": "In Å, from the slab's nearest atom, with z along the outward normal.", "cell_ang": [[14.324, 0.0, 0.0], [-7.162, 12.405, 0.0], [0.0, 0.0, 29.0]], "adsorbate": ["Al 0.42 -0.44 1.65", "Cl 1.92 0.78 2.46", "Cl -1.28 -0.89 2.80", "Cl 1.38 -2.46 1.09"], "nearest_atoms_of_the_slab": ["O 0.00 0.00 0.00", "In -0.22 -2.02 -1.06", "O 1.55 -1.25 -1.96", "O 0.31 -3.96 -1.78", "In 3.63 -1.75 -1.39", "In 1.66 0.88 -1.28", "O 3.55 0.19 -0.64", "O 1.94 2.84 -0.52", "O 3.52 -3.83 -1.51", "In -1.76 1.02 -0.94", "In 1.83 -5.33 -1.21", "O -1.96 -3.11 -0.51", "O -3.49 0.06 -0.12"]}, "run_times": ["the RPA on PBEsol's orbitals, in our DFT code, 2 runs (120 to 124 atoms): 109 to 110 s each on one H200.", "the RPA on PBEsol's orbitals, for the free adsorbate, in our DFT code (4 atoms): 21 s on one H100."]}